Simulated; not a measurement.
{"title": "A matched pair for the selective deposition of HfO₂: Hf(NMe₂)₄, with aniline as the inhibitor, on W(110) and on fluorinated Al₂O₃", "precursor": "Hf(NMe₂)₄ [tetrakis(dimethylamido)hafnium]", "inhibitor": "aniline", "co-reactant": "H₂O [water]", "series": ["Selective deposition: Hf(NMe₂)₄ [tetrakis(dimethylamido)hafnium], after aniline, on two surfaces. The first is bare W(110), and the second is each member in turn"], "method": "Plane-wave PAW DFT, on periodic slabs. Learned potentials quenched any glass and proposed the poses and paths, and r²SCAN+rVV10 refined the lowest, so it gives the structures, bond lengths and charges. The other functionals' energies are single points on those structures, with hybrids only where the slab has a gap. A lower pose or path may exist, and only a few sorts of first reaction were searched. On a layer those were up to three sorts at what is left of the surface, and one attack on the inhibitor.", "known_errors": "Such calculations failed our test of whether they predict a measured selectivity. A kinetic rule, which we fixed beforehand, turned their energies into a call of growth on one surface, on the other, or with no selectivity. It was right for 22 of 50 published cases (44%), where always saying “no selectivity” is right for 25. Of the 25 selective cases it got 6 and had 3 backwards, and it called 9 of the other 25 selective. Where all the functionals agreed it was right for 19 of 38. On 24 further cases it got 11, as does that same guess. This tests the slabs, the energies and that rule together, and says nothing of any one energy's accuracy. The simpler comparisons of rates that are given here weren't tested themselves, and neither they nor the methods' agreement should be read as a forecast of whether or where a film grows. Each surface is one small, ideal patch, which is taken to stay as it is. A rate is that of the most reactive site that was found, however scarce, so a face with few such sites can seem as reactive as one with many. Steps, grain boundaries, dirt, later reactions, the precursor's decomposition in the gas and the growth of nuclei are left out, so a ratio of first steps' rates isn't a film's selectivity. This method's transition states missed our check against measurements: r²SCAN+rVV10 put 18 of 19, mostly of small molecules on silicon and metals, lower against the gas than experiments do, and was off by 0.38 eV on average (76% of their mean size, or 3.7 decades in a rate at 250 °C), and rev-vdW-DF2 by 0.30 eV (59%). A second check judged r²SCAN+rVV10's mean errors by pass marks that we fixed beforehand. Its measurements are mostly of small molecules, and its desorptions mostly of weakly bound ones, near 200 K. The 55 free-energy barriers to desorption from metals were 22% off, mostly too high, which passes, but is no better than guessing one value for all (rev-vdW-DF2 was 30% off, mostly too low, and misses). Without Au and Ag r²SCAN+rVV10's error is 32%, which would miss. The 31 on bare oxides and graphite were 18% off, which passes (rev-vdW-DF2 was 29% off, and misses). The 20 prefactors of desorption were 1.5 decades off, mostly too high, which only just passes, but is no better than guessing one value for all. The 16 free-energy barriers to a first reaction on metals were 26% off, mostly too low, which misses (rev-vdW-DF2 was 26% off, mostly too low, and misses). The 14 free-energy barriers to a layer's decomposition on metals were 51% off, mostly too high, which misses, and is no better than guessing one value for all (rev-vdW-DF2 was 50% off, and misses). The worst was four times too high, in a perfect layer that left its fragments no free site, and 3 more layers gave no value. The 10 chances that a precursor reacts at a collision were 4.2 decades off, too high in 8, which misses, and is no better than guessing one value for all (rev-vdW-DF2 was 4.0 decades off, too high in 8, and misses). About half of those references are our estimates from the dose that saturates a face, whereas the calculation is for its best site. The 12 chances that H₂ or CH₄ reacts at a collision with a metal were 1.6 decades off, too high in 12, which passes (rev-vdW-DF2 was 1.0 decades off, too high in 10, and passes). The 43 full layers' densities were 27% off, which misses. On metals the outcome was right for 42 of 43 molecules that react on heating, and 18 of 27 that leave whole, which misses. Another 5 of its slowest cases hadn't ended. No rate was checked for a precursor of Mo, Ru or Hf, on a native oxide, or for any precursor on a layer. The fluorinated Al₂O₃ slab isn't in its lowest form. The values here count from the slab as it was prepared, unless they say otherwise.", "definitions": "Energies are electronic ones, in eV, with no zero-point term. A binding energy, a top and a reaction energy count from the surface and the molecule apart, and are negative where they lie lower. A reaction's top is its highest saddle, or what stands in for one, and its products may lie higher still. Its barrier is that top above the whole molecule's bound state, as it's given. No barrier was searched between that state and the gas or a path's start, so the desorption barrier is taken as the binding's size. A reaction's values are those of the site where its path was followed, and its product may lie lower at another. A table of the fastest reaction's rates takes each method's own fastest at each temperature. But on a layer each reaction's way in from the gas was followed too, and gives the top where it's the harder step. A layer's loss counts from the intact layer, with any co-reactant apart. It's that of one of the better-held molecules, so a weaker one may go sooner, and the last ones later. A method that has no value for it is given r²SCAN+rVV10's in the fates. Those and the uptakes are a freshly dosed layer's, before any co-reactant. A star marks what is bound to the surface, and ·H a molecule or ligand that has taken up a hydrogen.", "rates": {"about": "Rates are by transition-state theory, from each named method's energies on r²SCAN+rVV10's structures, with a value for each temperature. The spread is the range of the methods' logarithms. rev-vdW-DF2 and optB88-vdW are close kin, so their agreement shows little. Gases are ideal, with their translation, rigid rotation, symmetry number and spin. Calculated vibrations are r²SCAN+rVV10's harmonic ones, of the whole molecule and of the surface's light atoms that it engages. A small imaginary one counts as real, and any under 50 cm⁻¹ is raised to that. Estimated vibrations come from a rule of ours, which turns a gas's rigid motions into soft vibrations and is fitted to calculated ones, so their prefactors are only typical ones. On 919 calculated states, most of them outside that fit, it misses the free energy's thermal part by 12% on average (about 13-fold in a rate at 280 °C), and by far more with bulky ligands, so it's shifted to match a like calculated state where there is one. For a bulky precursor that is bonded or reacting on an insulator's layer, that shift instead comes from fits of ours to how tightly its structure is held, made on about 4,000 calculated states. With each face left out in turn, they miss those states' thermal part by 5% on average (about threefold in a rate at 250 °C). They're less sure in the most crowded states, and at a top that is no saddle. On a conductor's layer the same fits are used, and are less sure, since they were made on insulators. They're corrected there by half of their mean miss on the clean face, for that precursor or else for others. Every site is taken to cover 0.2 nm², to match the calculated one, to ignore its neighbours and to trap each molecule that strikes it while it's empty. Desorption follows from that by detailed balance. “At once” marks a constant over kT/h, about 10¹³ s⁻¹, where this theory fails and no spread is given. A reaction's rate is how fast an unreacted site is converted for good, if that were its only reaction. A product can fall back until its by-product leaves, or until a further step uses it up, which is assumed to take a second. Only the time that a site spends unreacted is counted, so a rate can exceed that step's. A layer's group that leaves as a molecule counts as lost only once it's in the gas. An H atom that splits off an arriving molecule on a metal is assumed not to return. The rate includes the wait for a molecule, so it can't exceed the collisions, and methods that all reach that limit may still differ on the barrier. Tunnelling, other conformers and a weakly bound molecule's free gliding are left out, so the spread isn't the whole error. These are single steps on an ideal face, and not rates of growth.", "celsius": [150, 250, 350], "pressures_Pa": {"precursor": 10, "inhibitor": 100, "co-reactant": 100}}, "surfaces": {"W(110)": {"is": "bare W(110)", "work_function_eV": {"r²SCAN+rVV10": 4.99}}, "fluorinated Al₂O₃": {"is": "amorphous Al₂O₃ with 7.2 F per nm²", "note": "This is one patch of 1.1 nm² of one glass, whose sites differ from each other and from other patches'.", "slab's_band_edges_from_the_vacuum_eV": {"r²SCAN+rVV10": {"highest_filled": -8.38, "lowest_empty": -3.87}, "HSE06-D3(BJ)": {"highest_filled": -9.28, "lowest_empty": -3.71}}}}, "precursor_on_the_clean_surfaces": {"W(110)": {"cell": "1.13 nm², 64 atoms before the gas, 3×3 k-points and 510 eV", "whole_molecule": {"held_by": "3 bonds between its Hf and the face's W and 3 bonds between its N and the face's W", "shortest_distances_Å": {"its Hf to the face's W": 2.97, "its N to the face's W": 2.3}, "its_most_stretched_bond": "Hf–N, by 7%", "bader_charge_of_the_bound_molecule_e": -0.37, "binding_energy_eV": {"r²SCAN+rVV10": -4.02, "rev-vdW-DF2": -3.41, "optB88-vdW": -3.36, "spread": "0.66 eV (16%)"}, "vibrations": "calculated", "desorption": {"log10_prefactor_per_second_at_250_C": 23.8, "log10_rate_constant_per_second": {"r²SCAN+rVV10": [-23.7, -14.6, -8.5], "rev-vdW-DF2": [-16.6, -8.8, -3.6], "optB88-vdW": [-15.9, -8.3, -3.2], "spread": [7.8, 6.3, 5.3]}}}, "fastest_reaction_by_r²SCAN+rVV10_at_250_C": {"equation": "Hf(NMe₂)₄ → C₈H₂₃HfN₄* + H*, by C–H scission", "sort": "scission of one of its C–H bonds", "lengths_at_its_top_Å": {"C–H, parting": 1.48}, "bader_charge_of_the_gas's_atoms_at_its_end_e": -1.24, "barrier_eV": {"r²SCAN+rVV10": 0.4, "rev-vdW-DF2": 0.37, "optB88-vdW": 0.44, "spread": "0.07 eV (18%)"}, "top_eV": {"r²SCAN+rVV10": -3.62, "rev-vdW-DF2": -3.04, "optB88-vdW": -2.92, "spread": "0.70 eV (19%)"}, "reaction_energy_eV": {"r²SCAN+rVV10": -4.89, "rev-vdW-DF2": -4.13, "optB88-vdW": -3.96, "spread": "0.93 eV (19%)"}, "vibrations": "calculated", "log10_prefactor_per_second_at_250_C": 13.2}, "log10_rate_of_the_fastest_reaction_per_site_per_second": {"r²SCAN+rVV10": [4.0], "rev-vdW-DF2": [4.0], "optB88-vdW": [4.0]}, "other_reactions": [{"equation": "Hf(NMe₂)₄ → Hf(NMe₂)₃* + NMe₂*", "doubts": ["Some of these results are doubtful; see the notes after them."], "r²SCAN+rVV10": {"top_eV": -3.58, "reaction_energy_eV": -4.24}, "notes_on_the_results": {"doubts": ["At 250 °C its product mostly falls back.", "One of its bonds parts where no saddle was located, so its saddle is that of another stage."]}}]}, "fluorinated Al₂O₃": "It isn't given here."}, "inhibitor_on_the_clean_surfaces": {"W(110)": {"cell": "1.13 nm², 64 atoms before the gas, 3×3 k-points and 510 eV", "whole_molecule": {"held_by": "10 bonds between its C and the face's W and 1 bond between its N and the face's W", "shortest_distances_Å": {"its C to the face's W": 2.19, "its N to the face's W": 2.28}, "its_most_stretched_bond": "C–C, by 6%", "bader_charge_of_the_bound_molecule_e": -1.12, "binding_energy_eV": {"r²SCAN+rVV10": -3.68, "rev-vdW-DF2": -3.2, "optB88-vdW": -2.91, "spread": "0.77 eV (21%)"}, "vibrations": "calculated", "desorption": {"log10_prefactor_per_second_at_250_C": 19.5, "log10_rate_constant_per_second": {"r²SCAN+rVV10": [-24.6, -16.1], "rev-vdW-DF2": [-18.8, -11.5, -6.5], "optB88-vdW": [-15.3, -8.7, -4.2]}}}, "fastest_reaction_by_r²SCAN+rVV10_at_250_C": {"equation": "aniline → NHPh* + H*, by N–H scission", "doubts": ["Some of these results are doubtful; see the notes after them."], "sort": "scission of its N–H bond", "lengths_at_its_top_Å": {"N–H, parting": 1.38}, "bader_charge_of_the_gas's_atoms_at_its_end_e": -1.82, "barrier_eV": {"r²SCAN+rVV10": 0.92, "rev-vdW-DF2": 0.89, "optB88-vdW": 0.91, "spread": "0.03 eV (3%)"}, "top_eV": {"r²SCAN+rVV10": -2.77, "rev-vdW-DF2": -2.31, "optB88-vdW": -2.0, "spread": "0.77 eV (28%)"}, "reaction_energy_eV": {"r²SCAN+rVV10": -3.94, "rev-vdW-DF2": -3.4, "optB88-vdW": -3.14, "spread": "0.80 eV (20%)"}, "vibrations": "calculated", "log10_prefactor_per_second_at_250_C": 13.5, "notes_on_the_results": {"doubts": ["By r²SCAN+rVV10 at 250 °C its H could return within a second, so its rate holds only if that H is carried off.", "Its reaction energy is that of a lower form of the product, to which no way was calculated."]}}, "log10_rate_of_the_fastest_reaction_per_site_per_second": {"r²SCAN+rVV10": [4.4, 5.3, 5.3], "rev-vdW-DF2": [4.8, 5.3, 5.3], "optB88-vdW": [4.5, 5.3, 5.3], "spread": [0.4, 0.0, 0.0]}, "other_reactions": [{"equation": "aniline → C₆H₆N* + H*, by C–H scission", "r²SCAN+rVV10": {"top_eV": -2.75, "reaction_energy_eV": -3.82}}]}, "fluorinated Al₂O₃": {"cell": "1.11 nm², 103 atoms before the gas, 1×1 k-points and 570 eV", "doubts": ["Some of these results are doubtful; see the notes after them."], "whole_molecule": {"held_by": "1 bond between its N and the face's Al", "shortest_distances_Å": {"its N to the face's Al": 2.03}, "its_most_stretched_bond": "N–C, by 5%", "bader_charge_of_the_bound_molecule_e": 0.07, "binding_energy_eV": {"r²SCAN+rVV10": -2.01, "rev-vdW-DF2": -1.87, "optB88-vdW": -2.09, "HSE06-D3(BJ)": -2.12, "ωB97M-V": -2.11, "spread": "0.25 eV (12%)"}, "vibrations": "calculated", "desorption": {"log10_prefactor_per_second_at_250_C": 18.2, "log10_rate_constant_per_second": {"r²SCAN+rVV10": [-4.0, 0.2, 3.1], "rev-vdW-DF2": [-2.4, 1.5, 4.2], "optB88-vdW": [-5.1, -0.6, 2.4], "HSE06-D3(BJ)": [-5.4, -0.8, 2.2], "ωB97M-V": [-5.3, -0.8, 2.2], "spread": [3.0, 2.3, 2.0]}}}, "fastest_reaction_by_r²SCAN+rVV10_at_250_C": {"equation": "F* + aniline → NHPh* + HF", "sort": "condensation of its N–H with the face's F", "lengths_at_its_top_Å": {"H–N, parting": 1.56, "H–F, forming": 1.01, "N–Al, forming": 1.87}, "barrier_eV": {"r²SCAN+rVV10": 2.27, "rev-vdW-DF2": 2.23, "optB88-vdW": 2.29, "HSE06-D3(BJ)": 2.25, "ωB97M-V": 2.34, "spread": "0.11 eV (5%)"}, "top_eV": {"r²SCAN+rVV10": 0.26, "rev-vdW-DF2": 0.36, "optB88-vdW": 0.2, "HSE06-D3(BJ)": 0.13, "ωB97M-V": 0.23, "spread": "0.23 eV (88%)"}, "reaction_energy_with_the_by_product_in_the_gas_eV": {"r²SCAN+rVV10": 0.68, "rev-vdW-DF2": 0.7, "optB88-vdW": 0.57, "HSE06-D3(BJ)": 0.45, "ωB97M-V": 0.55, "spread": "0.25 eV (37%)"}, "desorption_barrier_of_the_by_product_eV": {"r²SCAN+rVV10": 0.43, "rev-vdW-DF2": 0.36, "optB88-vdW": 0.4, "HSE06-D3(BJ)": 0.36, "ωB97M-V": 0.36, "spread": "0.07 eV (16%)"}, "vibrations": "calculated", "log10_prefactor_per_second_at_250_C": 13.0}, "log10_rate_of_the_fastest_reaction_per_site_per_second": {"r²SCAN+rVV10": [-14.2, -8.5, -4.8], "rev-vdW-DF2": [-13.0, -7.8, -4.4], "optB88-vdW": [-13.9, -8.4, -4.9], "HSE06-D3(BJ)": [-13.0, -7.9, -4.5], "ωB97M-V": [-14.1, -8.8, -5.2], "spread": [1.2, 1.0, 0.8]}, "other_reactions": [{"equation": "aniline → NHPh* + H*, by N–H scission", "r²SCAN+rVV10": {"top_eV": -0.13, "reaction_energy_eV": -0.4}, "notes_on_the_results": {"doubts": ["At 250 °C its product mostly falls back."]}}], "notes_on_the_results": {"doubts": ["The face has rearranged under the bound molecule, in that 1 of its Al–F bonds parted. The binding includes that, and no barrier to it was searched for."]}}}, "inhibitor_layers": {"W(110)": {"form": "a layer of C₆H₆N from aniline, held by N–W and C–W bonds (aniline → C₆H₆N* + ½ H₂)", "molecules_in_the_cell": 4, "molecules_per_nm2": 2.7, "height_Å": 3.5, "bonds_to_the_face": {"N–W": {"for_each_molecule": 2.0, "mean_Å": 2.21}, "C–W": {"for_each_molecule": 6.0, "mean_Å": 2.4}}, "share_of_the_face_hidden_from_above": 0.9, "widest_opening_from_above_Å": 1.9, "widest_opening_with_one_missing_Å": 4.2, "energy_of_adding_the_first_eV": {"r²SCAN+rVV10": -3.16, "rev-vdW-DF2": -2.84, "optB88-vdW": -2.62, "spread": "0.54 eV (17%)"}, "loss_by_H₂O": {"equation": "C₆H₆N* + H₂O → aniline + OH*", "doubts": ["Some of these results are doubtful; see the notes after them."], "note": "In r²SCAN+rVV10 its top is crossed far faster than this, and the rate is set by the escape of what leaves.", "vibrations": "calculated", "notes_on_the_results": {"doubts": ["The layer is crowded, in that its weakest molecule gains 1.6 eV less than a lone one in r²SCAN+rVV10. Any one molecule's loss can relieve that, so a fast loss may only thin the layer."]}}}, "fluorinated Al₂O₃": {"form": "a layer of whole aniline molecules (aniline → aniline*)", "doubts": ["Some of these results are doubtful; see the notes after them."], "molecules_in_the_cell": 1, "molecules_per_nm2": 0.9, "height_Å": 1.7, "bonds_to_the_face": {"N–Al": {"for_each_molecule": 1.0, "mean_Å": 2.03}}, "share_of_the_face_hidden_from_above": 0.36, "widest_opening_from_above_Å": 7.4, "energy_of_adding_the_first_eV": {"r²SCAN+rVV10": -2.0, "rev-vdW-DF2": -1.87, "optB88-vdW": -2.1, "HSE06-D3(BJ)": -2.12, "ωB97M-V": -2.11, "spread": "0.25 eV (12%)"}, "notes_on_the_results": {"doubts": ["The layer that we call full hides 36% of the face, not counting the face's own groups, and has an opening 7.4 Å wide. One more molecule can be added, and only our criterion on its energy stops the layer there."]}}}, "precursor_on_a_full_layer": {"W(110)": {"cell": "1.48 nm², with 136 atoms in the slab and its layer, 2×2 k-points and a cutoff of 510 eV", "whole_molecule": {"held_by": "no bond or hydrogen bond, going by distances", "shortest_distances_Å": {"its H to an inhibitor's H": 2.1}, "height_of_its_Hf_above_the_undisturbed_layer's_highest_heavy_atom_Å": 1.7, "bader_charge_of_the_bound_molecule_e": -0.01, "binding_energy_eV": {"r²SCAN+rVV10": -0.97, "rev-vdW-DF2": -0.82, "optB88-vdW": -1.12, "spread": "0.30 eV (31%)"}, "vibrations": "estimated", "desorption": {"log10_prefactor_per_second_at_250_C": 19.1, "log10_rate_constant_per_second": {"r²SCAN+rVV10": [8.8, 10.8, 12.1], "rev-vdW-DF2": [10.6, 12.3, "at once"], "optB88-vdW": [7.1, 9.4, 11.0], "spread": [3.5, 2.9, null]}}}, "fastest_reaction_by_r²SCAN+rVV10_at_250_C": {"equation": "Hf(NMe₂)₄ → C₈H₂₃HfN₄* + H*, by C–H scission", "doubts": ["Some of these results are doubtful; see the notes after them."], "sort": "scission of one of its C–H bonds", "lengths_at_its_top_Å": {"C–H, parting": 1.63}, "barrier_eV": {"r²SCAN+rVV10": 1.0, "rev-vdW-DF2": 1.15, "optB88-vdW": 1.25, "spread": "0.25 eV (25%)"}, "top_eV": {"r²SCAN+rVV10": 0.03, "rev-vdW-DF2": 0.33, "optB88-vdW": 0.13, "spread": "0.30 eV"}, "vibrations": "estimated", "log10_prefactor_per_second_at_250_C": 11.6, "notes_on_the_results": {"doubts": ["By r²SCAN+rVV10 at 250 °C its H could return within a second, so its rate holds only if that H is carried off.", "Its saddle wasn't followed down to the reactants and the products.", "The search moved inhibitors by up to 1.9 Å across the face, and the energies include that. No barrier to those moves was calculated, so the layer may block more than this shows."]}}, "log10_rate_of_the_fastest_reaction_per_site_per_second": {"r²SCAN+rVV10": [-2.8, -3.0, -3.0], "rev-vdW-DF2": [-6.4, -5.9, -5.5], "optB88-vdW": [-4.0, -4.0, -3.9], "spread": [3.6, 2.9, 2.5]}, "other_reactions": [{"equation": "Hf(NMe₂)₄ → Hf(NMe₂)₃* + NMe₂*", "doubts": ["Some of these results are doubtful; see the notes after them."], "r²SCAN+rVV10": {"top_eV": 0.53}, "notes_on_the_results": {"doubts": ["At 250 °C its product mostly falls back.", "The search moved inhibitors by up to 2.3 Å across the face, and the energies include that. No barrier to those moves was calculated, so the layer may block more than this shows."]}}, {"equation": "[C₆H₅N]H* + Hf(NMe₂)₄ → [C₆H₅N]Hf(NMe₂)₃* + HNMe₂, where the inhibitor's group is in square brackets", "r²SCAN+rVV10": {"reaction_energy_with_the_by_product_in_the_gas_eV": -0.62}}]}}, "precursor_on_a_layer_with_one_molecule_missing": {"W(110)": {"cell": "1.48 nm², with 123 atoms in the slab and its layer, 2×2 k-points and a cutoff of 510 eV", "whole_molecule": {"held_by": "hydrogen bonding of its N to an inhibitor's H", "shortest_distances_Å": {"its N to an inhibitor's H": 2.35}, "height_of_its_Hf_above_the_undisturbed_layer's_highest_heavy_atom_Å": 2.6, "bader_charge_of_the_bound_molecule_e": -0.05, "binding_energy_eV": {"r²SCAN+rVV10": -1.08, "rev-vdW-DF2": -0.88, "optB88-vdW": -1.17, "spread": "0.29 eV (27%)"}, "vibrations": "estimated", "desorption": {"log10_prefactor_per_second_at_250_C": 19.1, "log10_rate_constant_per_second": {"r²SCAN+rVV10": [7.6, 9.8, 11.3], "rev-vdW-DF2": [10.0, 11.7, 12.9], "optB88-vdW": [6.4, 8.9, 10.5], "spread": [3.6, 2.8, 2.4]}}}, "fastest_reaction_by_r²SCAN+rVV10_at_250_C": {"equation": "[C₆H₅N]H* + Hf(NMe₂)₄ → [C₆H₅N]Hf(NMe₂)₃* + HNMe₂, where the inhibitor's group is in square brackets", "sort": "an attack at the inhibitor's own N–H", "lengths_at_its_top_Å": {"N–H, parting": 1.43, "H–N, forming": 1.23, "Hf–N, forming": 3.92}, "barrier_eV": {"r²SCAN+rVV10": 0.61, "rev-vdW-DF2": 0.56, "optB88-vdW": 0.63, "spread": "0.07 eV (11%)"}, "top_eV": {"r²SCAN+rVV10": -0.47, "rev-vdW-DF2": -0.31, "optB88-vdW": -0.54, "spread": "0.23 eV (49%)"}, "reaction_energy_with_the_by_product_in_the_gas_eV": {"r²SCAN+rVV10": -1.25, "rev-vdW-DF2": -0.98, "optB88-vdW": -1.15, "spread": "0.27 eV (22%)"}, "desorption_barrier_of_the_by_product_eV": "The products lie under 0.1 eV higher apart than where the path ended, which may be a strained state.", "vibrations": "estimated", "log10_prefactor_per_second_at_250_C": 11.6}, "log10_rate_of_the_fastest_reaction_per_site_per_second": {"r²SCAN+rVV10": [2.6, 1.4, 0.6], "rev-vdW-DF2": [0.8, -0.1, -0.6], "optB88-vdW": [3.4, 2.1, 1.2], "spread": [2.6, 2.2, 1.8]}, "other_reactions": [{"equation": "Hf(NMe₂)₄ → C₈H₂₃HfN₄* + H*, by C–H scission", "r²SCAN+rVV10": {"top_eV": -0.4, "reaction_energy_eV": -1.73}}]}, "fluorinated Al₂O₃": "The cell holds one molecule, so this is the clean surface."}, "comparison": {"about": "These are calculated steps on ideal slabs, and no forecast of whether or where a film grows, even where the methods agree. A rule that we built on such steps called 22 of 50 published cases of selective deposition rightly (44%), where always saying “no selectivity” gets 25. What follows comes from the same states as the rates above. The precursor's uptake is how often an empty site gains it for at least a second. Where the bound molecule stays that long, every collision is assumed to count, less any that a calculated saddle before that state turns back. Otherwise it's the collisions times the chance of its likeliest reaction that leaves its central atom there. It has a range where a product can fall back or carry that atom off, or where the whole molecule, if it ignored its neighbours, would fill most sites but leaves within a second, as the further step that uses that state up takes a second or no time. Where r²SCAN+rVV10 has a by-product leave within that second, its calculated exit is the further step, and gives no range. By our own criterion the inhibitor stays where a lone molecule takes the layer's form within 100 s at 100 Pa, and then can't return to the gas within a second. A form that loses an H to a metal, or an acidic one to a bare metallic nitride's N or a metal's adsorbed O (whose hop to the metal is assumed), stays instead unless it's over 0.2 eV uphill in free energy, with that H adsorbed or gone as H₂ at 0.1 Pa, and always where we lack the H's energy. The layer is then taken to be complete, unless heat removes one of its molecules, or takes one over the top of a scission on a metal (other than a β hydrogen's), within a second, which may only thin it, and the precursor then has no rate. Nor has it where a form that wouldn't last crosses such a top, or loses one of two fragments other than H, sooner than it returns to the gas. Otherwise, where no form stays the surface is taken to be clean, though a few molecules may still break there, and where only another form does, whose layer wasn't calculated, the precursor has no rate. A layer is full by our own cut-off on what a further molecule gains, and a missing molecule's site is as it was before the inhibitor came. Further bonds, cross-links and reactions of a molecule's leftover ligands are left out, and only a few sorts of loss were searched. A form that has given off a by-product is assumed not to return, though on a hydroxylated oxide it might, by taking a neighbouring OH's proton.", "the_inhibitor's_fate": {"W(110)": {"note": "These leave out its decomposition, which has no calculated rate.", "r²SCAN+rVV10": ["stays unless it decomposes", "stays unless it decomposes", "stays unless it decomposes"], "rev-vdW-DF2": ["stays unless it decomposes", "stays unless it decomposes", "stays unless it decomposes"], "optB88-vdW": ["stays unless it decomposes", "stays unless it decomposes", "stays unless it decomposes"]}, "fluorinated Al₂O₃": {"r²SCAN+rVV10": ["stays", "reacts too slowly to stay", "reacts too slowly to stay"], "rev-vdW-DF2": ["stays", "reacts too slowly to stay", "reacts too slowly to stay"], "optB88-vdW": ["stays", "stays", "reacts too slowly to stay"], "HSE06-D3(BJ)": ["stays", "stays", "reacts too slowly to stay"], "ωB97M-V": ["stays", "stays", "reacts too slowly to stay"]}}, "at_250_C": {"the inhibitor": "By r²SCAN+rVV10, on W(110) the inhibitor stays unless it decomposes, and on fluorinated Al₂O₃ it reacts too slowly to stay. On W(110) no rate is given for the layer's loss by heat. By optB88-vdW, HSE06-D3(BJ) and ωB97M-V, on fluorinated Al₂O₃ it stays."}}, "run_times": {"about": "Measured hours of all the calculations that this pair draws on, most of which other records share. A card is a GPU.", "programs": ["dft", "dft", "PET-MAD-S 1.6.0", "simple-dftd3 1.7"], "r²SCAN+rVV10": {"core_hours": 1114.68}, "rev-vdW-DF2": {"core_hours": 138.8}, "optB88-vdW": {"core_hours": 149.13}, "HSE06-D3(BJ)": {"core_hours": 20.96, "card_hours": 0.01}, "ωB97M-V": {"core_hours": 70.28, "card_hours": 0.01}, "searches, and other runs": {"core_hours": 482.46, "card_hours": 0.3}}}